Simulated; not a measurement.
{"formula": "Al4GeO8", "space_group": "C2/m", "property": "vacancy", "of": {"defect": "Al vacancy", "site": ["Al", "4i", 0.4622, 0, 0.2856], "charge": 0}, "method": {"name": "r²SCAN supercell, relaxed in a fixed cell", "program": "dft", "known_error": "In 25 pure metals the vacancy's energy was 0.3 eV from the measured one on average and up to 1.1 eV off, and five vacancies other than O's in compounds with a gap were 0.2 to 1.1 eV too low; no alloy or metallic compound was checked, and of magnetic compounds only two oxides, whose O vacancies were 0.3 and 0.9 eV too high."}, "notes": ["It is in a supercell of 104 atoms that repeats every 10.8 Å.", "In the compound the chemical potential of Al is at most its element's, and wherever it is lower, the vacancy costs less by as much.", "Only the neutral defect was calculated, though in a crystal with a gap a charged one may cost less.", "An element's sites are numbered in the order in which the structure lists them.", "The remaining notes are on the crystal's structure and ground state.", "The gap in r²SCAN is typically 20 to 30% too narrow, by our tests."], "structure": {"cell": {"a": 11.731, "b": 2.911, "c": 9.144, "beta": 124.61}, "sites": [["Al", "4i", 0.2396, 0, 0.6357], ["Al", "4i", 0.4622, 0, 0.2856], ["Ge", "2a", 0, 0, 0], ["O", "4i", 0.1072, 0, 0.69], ["O", "4i", 0.1651, 0, 0.2205], ["O", "4i", 0.3557, 0, 0.5403], ["O", "4i", 0.4386, 0, 0.0773]], "relaxed_in": "r²SCAN", "starting_structure": "a calculated one, made by putting other elements into a structure from the Materials Project or the Crystallography Open Database and relaxing it with the learned potential PET-OMat"}, "values": {"formation_energy_with_its_atom_put_in_its_element_eV": 12.76, "the_same_with_no_atom_moved_eV": 13.41, "element_as": "fcc Al (space group Fm-3m)", "change_of_net_moment_muB": 1.0}, "ground_state": {"method": "r²SCAN", "program": "dft", "energy_above_hull_meV_per_atom": 16, "magnetic_order": "none"}, "notes_on_the_results": {"notes": ["Of the sites that DFT relaxed, the cheapest is Al2.", "Relaxing moves the nearest atoms: 4 O by between 0.46 Å inwards and 0.16 Å outwards. That counts only the distance from the site, and the whole move is up to 1.63 Å. The distances that shorten by 0.4 Å or more, to under 3.6 Å, are 1 O–O from 2.87 to 1.36 Å, 1 Al–O from 3.40 to 2.55 Å, 1 Al–O from 4.43 to 2.91 Å, 1 Al–O from 4.43 to 3.37 Å, 1 O–O from 4.10 to 2.81 Å, 1 O–O from 4.07 to 2.99 Å and 3 more, which may include new bonds.", "The crystal's gap in r²SCAN is 4.80 eV, and the vacancy leaves 4.0 electrons in it, about 0.7 eV above the valence band, and 1.0 empty states in it, about 2.4 eV above the valence band, and 2.0 empty states in it, about 4.2 eV above the valence band. Further filled levels lie up to about 0.2 eV above the valence band.", "A learned potential (PET-OMat) gave DFT its first guesses. It also pushed the atoms around this vacancy to look for other minima, and the lowest that it reached in that way led DFT to the form that counts. Such a search can miss a still lower one. 15 further starting structures for DFT had a new bond between two of the vacancy's anions, or one anion moved into the empty site. Those gave no clearly lower form. Also relaxed: Al2 from its first guess, 0.07 eV higher (its largest move is O's 0.24 Å); Al1 from a starting structure with an anion in the empty site, 0.57 eV higher (its largest move is O's 1.68 Å, its shortest new contact is O–O at 1.35 Å and its highest filled level lies about 0.8 eV above the valence band); Al1 from its first guess, 0.71 eV higher (its largest move is O's 0.29 Å); Al2 from a starting structure with an anion in the empty site, 0.85 eV higher; Al2 from a starting structure with an anion in the empty site, 1.00 eV higher; Al1 from a starting structure with bonded anions, 1.07 eV higher; Al2 from a starting structure with bonded anions, 1.11 eV higher; Al1 from a starting structure with bonded anions, 1.20 eV higher; Al2 from a starting structure with bonded anions, 1.27 eV higher; Al1 from a pushed guess, 1.38 eV higher; Al1 from a starting structure with bonded anions, 2.05 eV higher."]}, "run_times": {"this_property": ["The learned potential PET-OMat, relaxations of a supercell with a vacancy (103 atoms, 2 defect positions): 2.3 min on 16 vCPUs (AMD EPYC).", "r²SCAN relaxation in a fixed cell, 39 runs (9 k-points): from 38 s (103 atoms, 7 steps) to 2.5 min (103 atoms, spin-polarised, 13 steps) on 16 vCPUs (AMD EPYC), summing to 52 min.", "r²SCAN single point, 45 runs (103 atoms, spin-polarised): from 33 s to 77 s (both of those: 9 k-points) on 16 vCPUs (AMD EPYC), summing to 35 min.", "r²SCAN single point, 2 runs (13 atoms): 12 s (72 k-points) and 17 s (128 k-points) on 4 vCPUs (AMD EPYC).", "Together these used 24 vCPU-hours.", "Its runs, timed or not, include those on the perfect crystal, but not any shared ones behind its element's energy."]}}